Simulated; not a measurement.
{"formula": "LaCeH2Cl4", "space_group": "P-6m2", "property": "refractive index and optical absorption", "method": {"name": "r²SCAN+rVV10 by independent particles, moved to HSE06's gap, without excitons, local fields, phonons or spin–orbit coupling", "program": "dft", "known_error": "We have no test on magnets, and in our tests on 54 other crystals with direct gaps over 1.2 eV, it missed the refractive index measured below the gap by 3% on average."}, "notes": ["Spin–orbit coupling, which is left out, splits a partly filled f shell, and may change the gap and this spectrum markedly.", "The onsets share the error of HSE06's gap. We have no test on such magnets, and in our tests on 44 magnetic insulators of 3d metals HSE06 missed the measured gap by 0.7 eV on average.", "The remaining notes are on the crystal's structure and ground state.", "r²SCAN leaves the 4f electron of trivalent Ce at the Fermi level, which can make an insulator a metal. A partly filled 4f shell has several states in r²SCAN, and a calculation can end in one that is up to 0.1 eV per atom above the lowest.", "r²SCAN+rVV10 can choose the wrong magnetic order, or give one to a crystal that really has none."], "caution": "Some of these results are doubtful; see the notes after them.", "values": {"refractive_index_at_long_wavelengths": 1.79, "electronic_permittivity": 3.19, "refractive_index_at_589_nm": 1.81, "refractive_index_at_589_nm_by_polarisation": {"across c": 1.84, "along c": 1.73}, "birefringence_at_long_wavelengths": 0.105, "birefringence_at_589_nm": 0.113, "abbe_number": 53, "onset_of_direct_absorption_at_1_per_μm_eV": 4.34, "onset_above_band_gap_eV": 0.0, "onset_of_direct_absorption_at_10_per_μm_eV": 6.97, "direct_absorption_at_589_nm_per_μm": 0, "efficiency_of_an_ideal_solar_cell_0.5_μm_thick_by_direct_absorption_percent": 0.0}, "structure": {"cell": {"a": 4.001, "c": 12.846}, "sites": [["La", "1a", 0, 0, 0], ["Ce", "1b", 0, 0, 0.5], ["H", "1c", "1/3", "2/3", 0], ["H", "1f", "2/3", "1/3", 0.5], ["Cl", "2h", "1/3", "2/3", 0.3631], ["Cl", "2i", "2/3", "1/3", 0.1393]], "relaxed_in": "r²SCAN+rVV10", "starting_structure": "a calculated one from the Open Quantum Materials Database"}, "ground_state": {"method": "r²SCAN+rVV10", "program": "dft", "energy_above_hull_meV_per_atom": 1, "magnetic_order": "antiferromagnetic", "kind_of_order_is_decided_in_this_method": false}, "notes_on_the_results": {"notes": ["Every transition is moved up by 3.38 eV, which makes the least direct gap 4.34 eV, as in HSE06. That is also its band gap.", "The transition across r²SCAN+rVV10's least direct gap is forbidden or nearly so: its Kane energy 2|p|²/m is under 0.01 eV. No transition at that point up to 3.0 eV higher has a mean Kane energy of 1 eV.", "Some polarisation reaches 1 per μm at 4.34 eV, but from 4.52 to 5.09 eV none does, and only at 5.15 eV do they all. By axis, it is first reached at 4.34 eV across c and 5.09 eV along c. In between, the strongest absorption falls back to 0.00 per μm, at 4.65 eV.", "Up to 11 eV, the mean ε₂, smoothed by 0.1 eV, has 5 peaks, of which the lowest in energy and the most prominent are 0.23 at 5.3 eV, 1.6 at 7.9 eV, 4.2 at 8.5 eV and 5.6 at 10.0 eV.", "The shift exceeds the gap that it corrects, so the strength of the absorption near the edge is uncertain. Where that absorption is strong, the index is uncertain too, even at long wavelengths. In a magnet one shift for all transitions is crude, and those within an ion's own shell, which colour many such crystals, are missing. Its magnetic order, with its orbitals, has less symmetry than the given structure, and so adds to any difference between polarisations. Domains, or warmth, would average that part out. Local fields would lower the index and the absorption most for light polarised perpendicular to its layers. In our tests on four layered semiconductors, that index less the one within the layers was 0.2 to 0.6 too high, so a large birefringence may be half the real one, and a small one many times too small or of the wrong sign. r²SCAN+rVV10 misplaces the f levels of La and Ce, so the transitions from or to them are unreliable.", "The order of its spins splits polarisations that the given structure makes alike, so the spread of the onsets is unsure, and the birefringence may owe something to that order.", "A weaker band lies below the main absorption, and the onset at 1 per μm may be either's.", "The remaining notes are on the crystal's structure and ground state.", "The magnetic order is undecided, since the states that were compared may fill their orbitals differently.", "Beside the open 4f shell of trivalent Ce, the gap in r²SCAN+rVV10 usually opens at the 4f levels, and one of this size was typically a third of HSE06's in our tests."]}, "run_times": {"this_property": ["HSE06 single point with band energies (32 atoms, 15 k-points, bands at 5 k-points, spin-polarised): 13 min on 32 vCPUs (AMD EPYC).", "r²SCAN+rVV10 single point with independent-particle optics, 2 runs (32 atoms, 144 k-points, spin-polarised): 3.5 min (1 k-point for the optics, 142 empty bands) and 88 min (229 empty bands, k·p interpolation between the k-points) on 16 vCPUs (AMD EPYC).", "Together these used 31 vCPU-hours."]}}